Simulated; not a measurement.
{"formula": "Nb5GaSb2", "space_group": "I4/mcm", "property": "Mössbauer parameters", "of": {"nucleus": "121Sb"}, "method": {"name": "r²SCAN", "program": "dft", "known_error": "In our tests its isomer shifts missed 16 measured ones by 0.5 mm/s on average, and its quadrupole couplings missed 83 measured ones of various elements, three of them Sb's, by 10% in the median."}, "notes": ["The parameters are for atoms at rest. Velocities are for the γ ray of 37.13 keV. The coupling is eQVzz, for the ground level's tabulated quadrupole moment Q of −543 mb (Stone, IAEA, INDC(NDS)-0833, 2021).", "The isomer shift is against InSb, from the density at the nucleus by a straight line that is fitted to the measured shifts of 16 sites. In our tests that line put InSb itself at +0.47 mm/s, and not at zero. How well it ranks similar crystals hasn't been tested.", "Spin–orbit coupling is left out, which can move the gradients at and beside Sb. In our tests it moved some heavy elements' by next to nothing, and Bi's in Bi₂Se₃ by over half."], "values": {"sites": {"Sb": {"isomer_shift_mm_per_s": 2.69, "quadrupole_coupling_mm_per_s": -6.17, "Vzz_1e21_V_per_m2": 14.1, "asymmetry": 0.35, "Vzz_axis": "along c"}}}, "structure": {"cell": {"a": 10.588, "c": 5.213}, "sites": [["Nb", "4b", 0, 0.5, 0.25], ["Nb", "16k", 0.0722, 0.2199, 0], ["Ga", "4a", 0, 0, 0.25], ["Sb", "8h", 0.1685, 0.6685, 0]], "relaxed_in": "r²SCAN", "starting_structure": "a calculated one from the Materials Cloud three-dimensional crystals database, as copied in the data set Massive Atomic Diversity"}, "ground_state": {"method": "r²SCAN", "program": "dft", "energy_above_hull_meV_per_atom": 9, "magnetic_order": "none"}, "notes_on_the_results": {"notes": ["By Löwdin's projections, Sb's valence shell holds 1.36 s and 3.46 p electrons, of which the p orbital along the axis of Vzz holds 1.11 electrons, and the two across it 1.18 each on average. These counts move charge from anions to cations, so they compare only between sites with like neighbours, and to about 0.03 electron. In our tests an imbalance of under 0.2 electron followed the gradient poorly. In a few test crystals an s electron was worth about −19 mm/s of shift, and a p electron +1."]}, "run_times": {"this_property": ["r²SCAN single point with electric field gradients (16 atoms, 648 k-points): 12 s on 16 vCPUs (AMD EPYC).", "r²SCAN single point with electric field gradients (16 atoms, 320 k-points): 30 s on 4 vCPUs (AMD EPYC).", "r²SCAN single point (16 atoms, 320 k-points): 48 s on 4 vCPUs (AMD EPYC).", "Together these used 8.4 vCPU-minutes."]}}